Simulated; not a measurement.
{"formula": "Sc3TaIr4", "space_group": "I4/mmm", "property": "Mössbauer parameters", "of": {"nucleus": "193Ir"}, "method": {"name": "r²SCAN", "program": "dft", "known_error": "These runs use's own PAW data, which differ from the ground state's."}, "notes": ["Spin–orbit coupling is left out, which can move the gradients at and beside Ta and Ir. In our tests it moved some heavy elements' by next to nothing, and Bi's in Bi₂Se₃ by over half.", "Where the asymmetry is near 1, the signs and Vzz's axis say little."], "structure": {"cell": {"a": 4.63, "c": 12.358}, "sites": [["Sc", "2a", 0, 0, 0], ["Sc", "4e", 0, 0, 0.2488], ["Ta", "2b", 0, 0, 0.5], ["Ir", "8g", 0, 0.5, 0.1212]], "relaxed_in": "r²SCAN", "starting_structure": "a calculated one from the Alexandria database"}, "values": {"sites": {"Ir": {"isomer_shift_mm_per_s": 1.27, "quadrupole_splitting_mm_per_s": -1.45, "Vzz_1e21_V_per_m2": -8.48, "asymmetry": 0.82, "Vzz_axis": "along c (towards a neighbouring Ir)"}}}, "ground_state": {"method": "r²SCAN", "program": "dft", "energy_above_hull_meV_per_atom": 73, "magnetic_order": "none"}, "notes_on_the_results": {"notes": ["The parameters are for atoms at rest. Velocities are for the γ ray of 73 keV. The splitting has the sign of eQVzz, for the ground level's tabulated quadrupole moment Q of +751 mb (Stone, IAEA, INDC(NDS)-0833, 2021).", "By Löwdin's projections in the DFT code, Ir's d orbitals hold 8.07 electrons, and dxy + dx²−y² − (dxz + dyz)/2 − dz² is +0.08, with z along the axis of Vzz. These counts move charge from anions to cations, so they compare only between sites with like neighbours, and to about 0.03 electron. A positive imbalance makes Vzz more positive, but uneven p orbitals, which aren't counted, often outweigh it.", "The isomer shift is against Ir metal, from the density at the nucleus by a straight line that is fitted to the measured shifts of 7 sites. So few sites make the known error itself unsure, and five of them are complex ions, which we calculated in salts of our own choice."]}, "run_times": {"this_property": ["r²SCAN single point with electric field gradients (8 atoms, 3,087 k-points): 2.3 min on 4 vCPUs (Intel Xeon).", "r²SCAN single point with electric field gradients on a coarser k-mesh as a check (8 atoms, 1,600 k-points): 80 s on 4 vCPUs (Intel Xeon).", "r²SCAN single point (8 atoms, 800 k-points): 13 s on 4 vCPUs (AMD EPYC).", "Together these used 15 vCPU-minutes."]}}